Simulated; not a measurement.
{"formula": "KBeScF6", "space_group": "P2_1/m", "property": "band gap", "method": {"name": "HSE06, without phonons or spin–orbit coupling, but for the values that name the coupling", "program": "dft"}, "notes": ["Coordinates of k are in the reciprocal axes of the conventional cell."], "structure": {"cell": {"a": 6.322, "b": 5.476, "c": 6.654, "beta": 113.23}, "sites": [["K", "2e", 0.0648, 0.25, 0.2033], ["Be", "2e", 0.7666, 0.25, 0.54], ["Sc", "2e", 0.3954, 0.25, 0.8256], ["F", "2e", 0.5536, 0.25, 0.5942], ["F", "2e", 0.988, 0.25, 0.752], ["F", "4f", 0.2315, 0.5226, 0.6002], ["F", "4f", 0.3321, 0.4992, 0.0387]], "relaxed_in": "r²SCAN", "starting_structure": "a guess, made by putting other elements into another crystal's structure, and relaxing or resizing it with learned potentials"}, "values": {"band_gap_eV": 8.68, "gap_type": "direct", "valence_top_at": "zone-boundary point k = (0.5, 0, −0.5)", "conduction_bottom_at": "zone-boundary point k = (0.5, 0, −0.5)", "least_direct_gap_eV": 8.68, "band_gap_with_spin_orbit_eV": 8.68}, "ground_state": {"method": "r²SCAN", "program": "dft", "energy_above_hull_meV_per_atom": 0, "band_gap_eV": 6.81, "magnetic_order": "none"}, "notes_on_the_results": {"notes": ["Spin–orbit coupling doesn't change the gap in r²SCAN on this structure, and so is taken not to change HSE06's."], "on_the_method": {"known_error": "In our tests on 19 halides to which it gave over 6 eV, HSE06 was 2 eV narrower than the measured gap on average."}}, "run_times": {"this_property": ["HSE06 single point with band energies (18 atoms, 24 k-points, bands at 4 k-points): 21 s on 16 vCPUs (Intel Xeon).", "r²SCAN+SOC single point with band energies (18 atoms, 60 k-points, with a search for the band edges over many further k-points): 17 s on 16 vCPUs (Intel Xeon).", "Together these used 10 vCPU-minutes.", "Of these, the runs added for a study of the band edges with spin–orbit coupling (methods run: r²SCAN+SOC) used 4.5 vCPU-minutes.", "A calculation may also rest on runs that weren't added for it."]}}